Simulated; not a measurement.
{"subject": "a clean grain boundary", "material": "Mo (bcc)", "boundary": "Σ11 (113)[1-10] symmetric tilt boundary", "method": "Plane-wave PAW DFT in our DFT code, at 0 K, without vibrations or spin–orbit coupling. The cell is a periodic bicrystal of 56 atoms, with two equivalent boundaries about 14 Å apart. r²SCAN relaxed its atoms (to 0.01 eV/Å, from a shaken start in place of the program's test for saddles) and its third vector, with the other two held at r²SCAN's bulk lattice. The boundary's energy is the bicrystal's excess over the perfect crystal, on the same k-points in the plane. The work of separation is the energy to part one boundary into two faces in the same repeat, so it has no plastic work and no larger reconstruction. The faces are as the cut leaves them, and may keep part of the boundary. r²SCAN relaxed the faces on a coarser mesh, and their energy is on the bicrystal's. The values in PBEsol and RPBE are single points on r²SCAN's structures, scaled evenly to each method's own bulk volume. The bicrystal's mesh has 102 k-points, a Gaussian smearing of 0.15 eV is extrapolated to none, and the smooth cutoff's middle is 450 eV in r²SCAN, 450 eV in PBEsol and 450 eV in RPBE. The search for lower electronic states was on for these energies.", "search": "Potentials only proposed the structures. 5,109 trials, many with annealing, varied the grains' slide and the boundary's number of atoms, in repeats of up to 3 coincidence cells. Most ran on the learned potential NEP89, and the learned potential PET-MAD ranked the best. The first two searches, which were independent, ended on the same energy. r²SCAN relaxed 4 candidates, and this is the lowest that ended soundly, or the simplest within 0.003 J/m² plus 0.7% of it. The cut is the weakest that the potential found among 34 flat and wavy ones.", "lab_check": "This sort missed its lab check, of clean boundaries in metals. The median of three of our higher-energy boundaries stood for a polycrystal. The energies were measured hot, and ours are at 0 K. Works of separation are unchecked.", "our_tests": "These are of samples from all our crystals. Of 62 boundaries searched again, about three times as long and from other seeds, 4 fell by 3 to 5% in energy and no other by over 1%. In 30, grains 1.7 times as thick changed the energy by 1.3% on average (at most 6.5%), and the excess volume by 0.03 Å (10% of its mean). Relaxing 13 again, with no symmetry and the program's own tolerances and test for saddles, left 12 within 0.5%, while one grain of the other transformed. On six, VASP's r²SCAN was within 3% of our DFT code's in the work of separation, and in the energy within 4%, or 0.003 J/m² for a twin of 0.02.", "geometry": {"relation": "The upper grain is the lower one turned by 180° about the boundary's normal.", "disorientation_deg": 50.5, "lower_grain's_directions": {"x": "[1-10]", "y": "[33-2]"}, "r²SCAN_lattice_constants_A": [3.151, 3.151, 3.151], "in_series": ["symmetric tilt about [1-10], at 50.5° (the tilt angle, which is 0° on (001))", "symmetric tilt about [11-2], at 63.0° (the tilt angle, which is 0° on (1-10))", "the misorientation of the (113) twin, on other planes through [1-10], at 0.0° (the plane's inclination to (113))"]}, "boundary_energy_J_m2": {"r²SCAN": 2.032, "PBEsol": 1.975, "RPBE": 1.803}, "work_of_separation_J_m2": {"r²SCAN": 4.6, "PBEsol": 4.9, "RPBE": 3.97}, "agreement": "The methods agree on the sign of the boundary's energy, and span 11% of r²SCAN's value. The methods agree on the sign of the work of separation, and span 20% of r²SCAN's value.", "r²SCAN_form": {"about": "A bond joins atoms within 3.8 Å. An atom is disturbed if its nearest shells, of twelve or more atoms, lie, as a root mean square, over a tenth of the shortest bond from their places in either grain. A hole's radius is the distance from its middle to the nearest nucleus. Counts are for one boundary.", "excess_volume_A3_per_A2": 0.28, "repeat_in_coincidence_cells": 1, "repeat's_area_A2": 32.9, "the_boundary's_plane_is": "no mirror or glide plane", "disturbed_atoms_per_nm2": 27.3, "net_bonds_missing_per_nm2": 12.1, "bonds_cut_in_separation_per_nm2": 54.7, "shortest_distances_A": {"bicrystal": {"Mo–Mo": 2.47}, "bulk": {"Mo–Mo": 2.73}}, "roomiest_hole's_radius_A": {"bicrystal": 2.22, "bulk": 1.76}}, "r²SCAN_sites": {"about": "The 12 most disturbed of the boundary's unlike sites, and then the bulk's.", "columns": ["element", "height_over_the_boundary_A", "in_each_repeat", "bonds", "shortest_bond_A", "mean_bond_A", "voronoi_volume_A3", "bader_charge_e"], "rows": [["Mo", 0.16, 1, 11, 2.47, 2.77, 15.1, -0.19], ["Mo", 0.2, 1, 14, 2.65, 2.97, 16.7, -0.05], ["Mo", 0.41, 1, 16, 2.65, 3.14, 19.8, 0.24], ["Mo", -1.11, 1, 13, 2.58, 2.89, 15.8, -0.03], ["Mo", -1.26, 1, 13, 2.68, 2.96, 17.1, -0.05], ["Mo", 1.46, 1, 13, 2.58, 2.88, 15.4, -0.07], ["Mo", -1.97, 1, 13, 2.47, 2.94, 16.6, -0.01], ["Mo", 1.67, 1, 13, 2.66, 2.93, 16.6, -0.02], ["Mo", 2.29, 1, 13, 2.52, 2.89, 16.0, -0.03], ["Mo", -3.32, 1, 13, 2.58, 2.88, 15.6, -0.04], ["Mo", -2.68, 1, 14, 2.66, 2.96, 16.7, 0.04], ["Mo", -2.38, 1, 14, 2.66, 2.9, 15.5, 0.03], ["Mo", "bulk", null, 14, 2.73, 2.91, 15.6, 0.0]]}, "r²SCAN_other_forms": [{"repeat_in_coincidence_cells": 2, "boundary_energy_J_m2": 2.197, "excess_volume_A3_per_A2": 0.27}, {"repeat_in_coincidence_cells": 2, "boundary_energy_J_m2": 2.224, "excess_volume_A3_per_A2": 0.29}], "r²SCAN_structure": {"about": "The relaxed bicrystal, in Cartesian Å. One boundary lies at z = 13.58, and the other at about 0.", "cell": [[4.456, 0.0, 0.0], [-2.228, 7.389, 0.0], [0.0, 0.0, 27.151]], "atoms": ["Mo -1.11 7.18 0.16", "Mo -1.11 4.39 0.20", "Mo 3.34 1.75 0.41", "Mo 1.11 6.43 1.46", "Mo 1.11 3.72 1.67", "Mo 1.11 1.13 2.29", "Mo -1.11 5.72 2.75", "Mo 3.34 3.08 3.09", "Mo 3.34 0.40 3.66", "Mo 1.11 5.05 4.15", "Mo 1.11 2.41 4.57", "Mo -1.11 7.09 5.08", "Mo -1.11 4.41 5.55", "Mo 3.34 1.74 6.00", "Mo 1.11 6.44 6.49", "Mo 1.11 3.74 6.97", "Mo 1.11 1.06 7.45", "Mo -1.11 5.75 7.94", "Mo 3.34 3.08 8.39", "Mo 3.34 0.41 8.85", "Mo 1.11 5.08 9.36", "Mo 1.11 2.45 9.81", "Mo -1.11 7.08 10.26", "Mo -1.11 4.41 10.90", "Mo 3.34 1.76 11.19", "Mo 1.11 6.35 11.60", "Mo 1.11 3.76 12.32", "Mo 1.11 1.03 12.46", "Mo 3.34 0.21 13.73", "Mo 3.34 3.00 13.78", "Mo -1.11 5.64 13.99", "Mo 1.11 0.96 15.04", "Mo 1.11 3.67 15.24", "Mo 1.11 6.26 15.86", "Mo 3.34 1.67 16.33", "Mo -1.11 4.31 16.66", "Mo -1.11 6.98 17.24", "Mo 1.11 2.34 17.72", "Mo 1.11 4.98 18.15", "Mo 3.34 0.30 18.65", "Mo 3.34 2.98 19.13", "Mo -1.11 5.65 19.57", "Mo 1.11 0.95 20.06", "Mo 1.11 3.65 20.55", "Mo 1.11 6.33 21.03", "Mo 3.34 1.64 21.51", "Mo -1.11 4.31 21.97", "Mo -1.11 6.98 22.43", "Mo 1.11 2.31 22.94", "Mo 1.11 4.94 23.39", "Mo 3.34 0.31 23.83", "Mo 3.34 2.98 24.47", "Mo -1.11 5.62 24.77", "Mo 1.11 1.04 25.18", "Mo 1.11 3.63 25.90", "Mo 1.11 6.36 26.04"]}, "run_times": ["search for the boundary's low forms, on the learned potential NEP89 (in LAMMPS) and the learned potential PET-MAD, 2 runs: 781 to 1,052 s each on 16 vCPUs (AMD EPYC).", "r²SCAN relaxation of the bulk, in our DFT code (1 atoms): 12 s on 16 vCPUs (AMD EPYC).", "r²SCAN relaxation of one form of the boundary, with single points of it and of the perfect crystal, in our DFT code, 4 runs (52 to 110 atoms): 158 to 406 s each on 16 vCPUs (AMD EPYC).", "search for the boundary's lowest vacancy and self-interstitial, on the search's potentials (168 atoms): 84 s on 16 vCPUs (AMD EPYC).", "r²SCAN relaxation of the boundary's supercell, in our DFT code, 2 runs (168 atoms): 125 to 254 s each on 16 vCPUs (AMD EPYC).", "search for the weakest cut, on the learned potential PET-MAD (56 atoms): 40 s on 16 vCPUs (AMD EPYC).", "r²SCAN relaxation and single point of the cleaved cell, in our DFT code (56 atoms): 639 s on 16 vCPUs (AMD EPYC).", "r²SCAN single points of the bicrystal and the perfect crystal, in our DFT code (56 atoms): 438 s on 16 vCPUs (AMD EPYC).", "PBEsol relaxation of the bulk, in our DFT code (1 atoms): 13 s on 16 vCPUs (AMD EPYC).", "PBEsol single points of the bicrystal and the perfect crystal, in our DFT code (56 atoms): 196 s on 16 vCPUs (AMD EPYC).", "PBEsol single point of the cleaved cell, in our DFT code (56 atoms): 194 s on 16 vCPUs (AMD EPYC).", "RPBE relaxation of the bulk, in our DFT code (1 atoms): 13 s on 16 vCPUs (AMD EPYC).", "RPBE single points of the bicrystal and the perfect crystal, in our DFT code (56 atoms): 220 s on 16 vCPUs (AMD EPYC).", "RPBE single point of the cleaved cell, in our DFT code (56 atoms): 222 s on 16 vCPUs (AMD EPYC).", "r²SCAN single points of the bicrystal and the perfect crystal, in our DFT code, 2 runs (106 to 110 atoms): 731 to 814 s each on 32 vCPUs (AMD EPYC)."]}